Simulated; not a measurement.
{"formula": "V2AlC", "space_group": "P6_3/mmc", "property": "core-level shift in X-ray photoemission", "of": {"line": "C 1s", "reference": "graphite, in space group 194"}, "method": {"name": "r²SCAN without spin–orbit coupling, with a core electron lifted to the Fermi level on one atom in a supercell of 72 atoms, and the valence electrons relaxed (ΔSCF). Our own script subtracts the reference crystal's result", "program": "VASP 6.6.1", "known_error": "In our tests on 43 lines of metals it missed the measured shifts by 0.3 eV on average, and Pd's and Pt's in intermetallics were about 0.6 too high."}, "notes": ["A positive shift is a higher binding energy than the reference's. The initial-state part is from the level's depth in the ground state, and the screening part is positive where the hole is screened less well than in the reference. Satellites, vibrations and surfaces are left out.", "The level's depth is from the crystal's own cell, and the screening part from two runs of the supercell with the same settings, with the hole and without. There the hole's atom is a species of its own, and the others may have softer PAW files.", "The reference was calculated at its measured structure."], "values": {"binding_energy_from_the_fermi_level_eV": 282.48, "binding_energy_shift_eV": -1.92, "initial_state_part_eV": -0.77, "screening_part_eV": -1.15, "counted_from": "the Fermi level", "reference_counted_from": "the Fermi level"}, "structure": {"cell": {"a": 2.885, "c": 13.116}, "sites": [["V", "4f", "1/3", "2/3", 0.5856], ["Al", "2c", "1/3", "2/3", 0.25], ["C", "2a", 0, 0, 0]], "relaxed_in": "r²SCAN", "starting_structure": "a calculated one from the Materials Project"}, "ground_state": {"method": "r²SCAN", "program": "our DFT code", "energy_above_hull_meV_per_atom": 0, "magnetic_order": "none"}, "run_times": {"this_property": ["VASP, r²SCAN ground state with its core levels, 2 runs: 23 s (4 atoms, 7,290 k-points) and 98 s (8 atoms, 1,156 k-points) on 16 vCPUs (AMD EPYC).", "VASP, r²SCAN ΔSCF core-level binding energy from a ground state and a core-hole run, 2 runs (48 k-points): 6.3 min (96 atoms) and 19 min (72 atoms) on 16 vCPUs (AMD EPYC).", "Together these used 7.3 vCPU-hours.", "Its runs, timed or not, include those on its reference."]}}